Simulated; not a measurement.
{"formula": "Mg5Rh4Pt", "space_group": "P4/mmm", "property": "Bader charges", "method": {"name": "r²SCAN, with Bader's analysis of the density", "program": "our DFT code", "known_error": "In our tests on over 100 crystals, our DFT code's and VASP's mean charges of an element differed by 0.01 e in the median, and by about 0.3 e at most, in perchlorates, where our DFT code's match a calculation with all the electrons."}, "notes": ["A Bader charge is not an oxidation state: in a salt it's usually smaller, and in an alloy it also counts how the atoms share the space.", "Our own script averages the atoms' charges, and gives any maximum of the density on a bond between two like atoms of a non-metal or metalloid to those atoms.", "Electrons between the atoms, as in an electride, count as an atom's unless the density has a maximum there.", "The values leave out spin–orbit coupling."], "structure": {"cell": {"a": 3.096, "c": 15.499}, "sites": [["Mg", "1a", 0, 0, 0], ["Mg", "2g", 0, 0, 0.198], ["Mg", "2g", 0, 0, 0.3958], ["Rh", "2h", 0.5, 0.5, 0.099], ["Rh", "2h", 0.5, 0.5, 0.2975], ["Pt", "1d", 0.5, 0.5, 0.5]], "relaxed_in": "r²SCAN", "starting_structure": "a calculated one from the Alexandria database"}, "values": {"mean_charges_e": {"Mg": 1.59, "Rh": -1.58, "Pt": -1.63}, "mean_basin_volumes_Å3": {"Mg": 5.1, "Rh": 24.3, "Pt": 25.9}}, "ground_state": {"method": "r²SCAN", "program": "our DFT code", "energy_above_hull_meV_per_atom": 12, "magnetic_order": "none"}, "run_times": {"this_property": ["Our DFT code, r²SCAN single point with Bader charges (10 atoms, 576 k-points): 21 s on 4 vCPUs (AMD EPYC)."]}}